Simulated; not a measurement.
{"series": "Si3H8* → SiH3SiHSiH3* + H* on NiSi₂(111)", "what_changes": "the layer that covers the face", "about": "These values are gathered from the members' own records, and the series may have further members that aren't given here. A pair of members is compared in the methods that have both. The methods disagree on it if two put it in opposite orders, each by more than any stated margin, and it's otherwise too close to tell if one is within that margin. Signs are counted likewise. A percentage is null where the mean size is within the margin. Agreement between methods doesn't show that they're right.", "quantities": [{"quantity": "the top above the free molecule, in eV", "methods_and_checks": ["Plane-wave PAW DFT. rev-vdW-DF2 made the structures and vibrations, from starts that learned potentials proposed, and r²SCAN+rVV10, optB88-vdW and RPBE are single points on those structures. optB88-vdW is close kin to rev-vdW-DF2, so their agreement shows little. RPBE has no dispersion, so it binds large fragments too weakly, to the slab and to each other. A star marks what is adsorbed. Energies are electronic, with no zero-point energy unless they say so. PET-MAD ran with D3 dispersion. A covered cell keeps its whole layer, and no barrier to getting through that is counted. Against 15 barriers of small molecules on Ru, Rh, Ir and NiAl, derived from measurements (three are those of functionals that match molecular beams, one of them RPBE), the mean absolute error was 0.41 eV (46% of the mean size) in rev-vdW-DF2, 0.50 (55%) in r²SCAN+rVV10, 0.35 (39%) in optB88-vdW and 0.16 (18%) in RPBE. On average rev-vdW-DF2 put the 7 from the gas 0.56 eV (77%) too low, the 5 splittings on the surface 0.29 eV (31%) too low and the 3 recombinations 0.28 eV (22%) too high. In rev-vdW-DF2, 29 differences between them of over 0.2 eV (0.87 on average) were 58% off, and 86% had the right sign. So rev-vdW-DF2 missed our pass mark (0.2 eV and 25%, with differences under 50% off and 85% right in sign). RPBE met it. Trends between faces are barely tested. No measured case had a halogen, a precursor or a large ligand, or was on Mo or a silicide. That check is of clean faces. Among spectators only two values were checked, water's binding among O on Ru and CO's barrier to burning among O on Rh (with 0.44 of a layer, against the measured 0.5), and the mean absolute error was 0.18 eV (20% of the mean size) in rev-vdW-DF2, 0.33 (37%) in r²SCAN+rVV10, 0.18 (21%) in optB88-vdW and 0.27 (30%) in RPBE. These are too few for a pass."], "members": [{"member": "none", "rev-vdW-DF2": -0.03, "optB88-vdW": -0.09, "RPBE": 0.9}, {"member": "PF3*, 2 in the cell, or 1.7 a nm²", "note": "Its own record lists doubts.", "r²SCAN+rVV10": 0.0, "optB88-vdW": -0.09, "RPBE": 1.03}, {"member": "CO*, 9 in the cell, or 7.8 a nm²", "note": "Its own record lists doubts. ", "r²SCAN+rVV10": 0.32, "optB88-vdW": -0.21, "RPBE": 1.68}, {"member": "Cl*, 10 in the cell, or 8.7 a nm²", "note": "Its own record lists doubts.", "rev-vdW-DF2": 1.36, "r²SCAN+rVV10": 1.44, "optB88-vdW": 1.29, "RPBE": 2.91}, {"member": "Ni*, 18 in the cell, or 15.6 a nm²", "note": "Its own record lists doubts.", "rev-vdW-DF2": -2.8, "r²SCAN+rVV10": -3.32, "optB88-vdW": -2.45, "RPBE": -1.34}, {"member": "Si*, 18 in the cell, or 15.6 a nm²", "note": "Its own record lists doubts.", "rev-vdW-DF2": 0.21, "r²SCAN+rVV10": 0.26, "optB88-vdW": 0.19, "RPBE": 1.07}]}]}